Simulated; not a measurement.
{"formula": "Ca3Ag7Al2", "space_group": "R-3m", "property": "relaxed structure and formation energy", "method": {"name": "r²SCAN", "program": "dft", "known_error": "On alloys and other crystals with few anions or none in our tests, it missed measured formation enthalpies by 0.05 eV per atom and volumes by 1.5% on average. Its competing phases and elements may have used any of our builds. Put on one zero, their energies agreed within 0.13 meV per atom in nine of ten, but about one magnetic run in fifty ended in another state."}, "notes": ["A learned potential took the relaxation's first steps, and DFT finished it. No distortion of lower symmetry was looked for, except any that an order of spins or orbitals brings, so the crystal may be unstable against one.", "The hull is built from a list of measured and predicted phases of these elements, in the same method. Most of those were relaxed by a learned potential and then loosely by DFT, which in a few left the potential's cell as it was.", "In our tests the cohesive energies of 22 transition metals missed by 0.4 eV per atom on average, and a compound carries its elements' errors in proportion.", "The states at the Fermi level are averaged over about 0.1 eV.", "A label such as Ca1 counts that element's sites, in the structure's order.", "The formation energy is relative to fcc Ca, fcc Ag and fcc Al.", "Our list of phases has no other structure of this formula, so none was compared."], "values": {"formation_energy_eV_per_atom": -0.249, "energy_above_hull_meV_per_atom": 28, "cohesive_energy_eV_per_atom": 3.04, "band_gap_eV": 0.0, "states_at_fermi_level_per_eV_per_atom": 0.4, "unenhanced_sommerfeld_coefficient_mJ_per_K2_per_mol_of_atoms": 0.94, "density_g_per_cm3": 6.19, "volume_Å3_per_atom": 20.78, "magnetic_order": "none", "dimensions_of_bonding": 3, "is_polar": false, "nearest_neighbours_Å": {"Ag–Al": 2.67, "Ag–Ag": 2.83, "Ca–Ag": 3.29, "Ca–Al": 3.29}, "neighbours": {"Ca1": "6 Al at 3.29 Å, 12 Ag at 3.55 Å and 2 Ca at 3.77 Å", "Ca2": "12 Ag (6 at 3.29, 3 at 3.36 and 3 at 3.41 Å) and 4 Ca (3 at 3.55 and 1 at 3.77 Å)", "Ag1": "6 Ag at 2.85 Å and 6 Ca at 3.36 Å [icosahedron]", "Ag2": "2 Al at 2.67 and 2.70 Å, 5 Ag (2 at 2.83, 1 at 2.85 and 2 at 2.86 Å) and 5 Ca (2 at 3.29, 1 at 3.41 and 2 at 3.55 Å) [icosahedron]", "Al": "6 Ag (3 at 2.67 and 3 at 2.70 Å), 3 Ca at 3.29 Å and 3 Al at 3.29 Å"}, "lowest_mixture_of_other_formulas": [{"formula": "CaAg2", "space_group": "Imma", "share_of_atoms": 0.5, "formation_energy_eV_per_atom": -0.28, "structure_is_from": "the Materials Project"}, {"formula": "CaAg3Al2", "space_group": "Cmmm", "share_of_atoms": 0.5, "formation_energy_eV_per_atom": -0.275, "structure_is_by_analogy": true}], "energy_above_that_mixture_meV_per_atom": 28}, "structure": {"cell": {"a": 5.694, "c": 26.641}, "sites": [["Ca", "3a", 0, 0, 0], ["Ca", "6c", 0, 0, 0.1415], ["Ag", "3b", 0, 0, 0.5], ["Ag", "18h", 0.1657, 0.8343, 0.2536], ["Al", "6c", 0, 0, 0.333]], "relaxed_in": "r²SCAN", "before_relaxation": {"source": "a calculated one from the Alexandria database", "space_group": "R-3m", "cell": {"a": 5.751, "c": 26.789}, "sites": [["Ca", "3a", 0, 0, 0], ["Ca", "6c", 0, 0, 0.1418], ["Ag", "3b", 0, 0, 0.5], ["Ag", "18h", 0.1659, 0.8341, 0.2539], ["Al", "6c", 0, 0, 0.3327]]}}, "notes_on_the_results": {"notes": ["The relaxed crystal is itself among the listed phases, one from Alexandria.", "No lower state came from starting with parallel or opposed spins."]}, "run_times": {"relaxation_and_ground_state": ["The learned potential PET-MAD, first guess at the structure, which DFT may not use (12 atoms): 10 s on 4 vCPUs (Intel Xeon).", "r²SCAN single point, 9 runs (12 atoms): from 9 s (32 k-points, spin-polarised) to 28 s (196 k-points, spin-polarised, light settings) on 4 vCPUs (AMD EPYC), summing to 2.6 min.", "r²SCAN single point, 3 runs (24 atoms, spin-polarised, light settings): from 18 s (98 k-points) to 22 s (100 k-points) on 16 vCPUs (AMD EPYC), summing to 58 s.", "r²SCAN relaxation (12 atoms, 196 k-points, 4 steps): 11 s on 16 vCPUs (AMD EPYC).", "r²SCAN single point with band energies (12 atoms, 196 k-points, bands at 98 k-points): 11 s on 16 vCPUs (AMD EPYC).", "Together these used 32 vCPU-minutes."]}}